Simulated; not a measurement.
{"formula": "WMnIr6", "space_group": "P4/mmm", "property": "relaxed structure and formation energy", "method": {"name": "r²SCAN", "program": "dft", "known_error": "On magnetic metals in our tests, it missed measured formation enthalpies by 0.08 eV per atom and volumes by 2% on average. Its competing phases and elements may have used one too. Put on one zero, their energies agreed within 0.13 meV per atom in nine of ten, but about one magnetic run in fifty ended in another state."}, "notes": ["A learned potential took the relaxation's first steps, and DFT finished it. No distortion of lower symmetry was looked for, except any that an order of spins or orbitals brings, so the crystal may be unstable against one.", "The values with spin–orbit coupling rest on a further run, with no atom moved and the spins started along c. All the others leave it out.", "The hull is built from a list of measured and predicted phases of these elements, in the same method. Most of those were relaxed by a learned potential and then loosely by DFT, which in a few left the potential's cell as it was.", "In our tests the cohesive energies of 22 transition metals missed by 0.4 eV per atom on average, and a compound carries its elements' errors in proportion.", "The states at the Fermi level are averaged over about 0.1 eV.", "A label such as Ir1 counts that element's sites, in the structure's order.", "The formation energy is relative to bcc W, antiferromagnetic δ-Mn (lower in r²SCAN than its usual form) and fcc Ir.", "Our list of phases has no other structure of this formula, so none was compared.", "r²SCAN can give a metal moments that are too large, or that the real one lacks, and can choose the wrong order."], "values": {"formation_energy_eV_per_atom": -0.342, "energy_above_hull_meV_per_atom": 0, "cohesive_energy_eV_per_atom": 7.08, "band_gap_eV": 0.0, "states_at_fermi_level_per_eV_per_atom": 0.57, "unenhanced_sommerfeld_coefficient_mJ_per_K2_per_mol_of_atoms": 1.34, "density_g_per_cm3": 20.26, "volume_Å3_per_atom": 14.26, "magnetic_order": "ferromagnetic", "kind_of_order_is_decided_in_this_method": true, "net_moment_μB_per_formula_unit": 3.56, "formation_energy_with_spin_orbit_eV_per_atom": -0.336, "band_gap_with_spin_orbit_eV": 0.0, "states_at_fermi_level_with_spin_orbit_per_eV_per_atom": 0.61, "dimensions_of_bonding": 3, "is_polar": false, "nearest_neighbours_Å": {"Ir–Ir": 2.7, "W–Ir": 2.71, "Mn–Ir": 2.72}, "neighbours": {"W": "12 Ir (8 at 2.71 and 4 at 2.72 Å) [cuboctahedron]", "Mn": "12 Ir (4 at 2.72 and 8 at 2.73 Å) [cuboctahedron]", "Ir1": "2 W at 2.72 Å, 2 Mn at 2.72 Å and 8 Ir at 2.72 Å [cuboctahedron]", "Ir2": "8 Ir (2 at 2.70, 4 at 2.72 and 2 at 2.75 Å), 2 W at 2.71 Å and 2 Mn at 2.73 Å [cuboctahedron]"}, "shortest_distances_of_other_pairs_Å": {"W–Mn": 3.85, "W–W": 3.85, "Mn–Mn": 3.85}, "lowest_mixture_of_other_formulas": [{"formula": "WIr3", "space_group": "P6_3/mmc", "share_of_atoms": 0.5, "formation_energy_eV_per_atom": -0.367, "structure_is_from": "the Materials Project"}, {"formula": "MnIr7", "space_group": "Fm-3m", "share_of_atoms": 0.333, "formation_energy_eV_per_atom": -0.144, "structure_is_from": "Alexandria"}, {"formula": "MnIr", "space_group": "P4/mmm", "share_of_atoms": 0.167, "formation_energy_eV_per_atom": -0.471, "structure_is_by_analogy": true}], "energy_above_that_mixture_meV_per_atom": -32}, "structure": {"cell": {"a": 5.443, "c": 3.85}, "sites": [["W", "1a", 0, 0, 0], ["Mn", "1c", 0.5, 0.5, 0], ["Ir", "2f", 0, 0.5, 0], ["Ir", "4k", 0.2478, 0.2478, 0.5]], "relaxed_in": "r²SCAN", "before_relaxation": {"source": "a calculated one from the Alexandria database", "space_group": "P4/mmm", "cell": {"a": 5.476, "c": 3.869}, "sites": [["W", "1a", 0, 0, 0], ["Mn", "1c", 0.5, 0.5, 0], ["Ir", "2f", 0, 0.5, 0], ["Ir", "4k", 0.2495, 0.2495, 0.5]]}}, "run_times": {"relaxation_and_ground_state": ["The learned potential PET-OMat, first guess at the structure, which DFT may not use (8 atoms): 9 s on 4 vCPUs (AMD EPYC).", "r²SCAN single point, 8 runs (spin-polarised): from 9 s (8 atoms, 72 k-points) to 28 s (16 atoms, 192 k-points, light settings) on 4 vCPUs (AMD EPYC), summing to 2.7 min.", "r²SCAN single point, 5 runs (spin-polarised): from 12 s (16 atoms, 192 k-points, light settings) to 93 s (32 atoms, 224 k-points) on 16 vCPUs (AMD EPYC), summing to 3.2 min.", "r²SCAN relaxation, 5 runs (spin-polarised): from 10 s (8 atoms, 320 k-points, 5 steps) to 64 s (32 atoms, 80 k-points, 4 steps) on 16 vCPUs (AMD EPYC), summing to 2.1 min.", "r²SCAN single point with band energies (8 atoms, 896 k-points, bands at 194 k-points, spin-polarised): 19 s on 16 vCPUs (AMD EPYC).", "r²SCAN single point with density of states (8 atoms, 250 k-points, 2,000-point k-mesh for the density of states, spin-polarised): 13 s on 16 vCPUs (AMD EPYC).", "r²SCAN+SOC single point with density of states (8 atoms, 250 k-points, 2,000-point k-mesh for the density of states): 1.8 min on 16 vCPUs (AMD EPYC).", "Together these used 2.2 vCPU-hours."]}}